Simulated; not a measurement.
{"material": "amorphous Si₁O₁.₄₅N₀.₃₆ on Ga₂AsP", "family": "amorphous insulators on silicon, germanium and other cubic channels", "design": {"channel": "Ga2AsP", "host": "Si", "guest": null, "share": 0.2, "nitrogen": 0.2}, "what": "one periodic stack of amorphous Si₁O₁.₄₅N₀.₃₆ and Ga₂AsP(001), with two interfaces", "formula": "Ga48As20N20O84P20Si51", "method": "A stack is periodic, with two abrupt interfaces on Ga₂AsP(001), and has no native oxide, interlayer, hydrogen or fixed charge. Both of the channel's faces end in Ga. The insulator has just enough extra anions to take the electrons of the faces' cut bonds. The channel is an unstrained, ordered cell of eight atoms, and not a random alloy. The insulator was melted and quenched between the faces by the learned potential PET-MAD, with every mass set to 25 u, under restraints that keep the channel whole, its back bonds free of anions, the anions apart and the film unpolarised. Then r²SCAN relaxed it for up to about eight steps at one k-point, with the channel's inner planes held, and lined up the two sides by the potentials at their atoms. The insulator's edges are medians over 6 cells of the glass alone, which PET-MAD quenched and r²SCAN relaxed. They are from PBE0 with 1/ε∞ of exact exchange, in one snapshot of PET-MAD's zero-point and 300 K vibrations. The channel's edges are HSE06's at r²SCAN's lattice, with the valence edge raised as spin–orbit coupling raises r²SCAN's. The code is our DFT code, but for the channel's lattice and spin–orbit shift and the glass's ε∞, which are VASP's.", "check_against_measurements": {"summary": "This method failed its check, against internal photoemission from one group on 12 channels and photoemission from seven groups on silicon. Between channels, a change in the insulator's conduction edge over the channel's valence edge was 0.68 eV off (root mean square), where 0.5 was allowed and predicting no change gives 0.70. A change of insulator was 0.69 eV off for electrons, against 0.64, and 0.87 for holes, against 0.92. Without silica, both were about twice as far off as predicting no change. Against internal photoemission, the conduction edges of insulators other than silica lay 0.5 eV too low on silicon, on average, and 0.5 eV too high on germanium. Barriers for holes were 0.7 eV too high on average, and Al₂O₃'s and HfO₂'s on silicon 0.9 to 2.3 eV too high. Nine of the alloy channels weren't compared, SiGe among them. The channel's gap, which the barrier for electrons subtracts, is unchecked, as are the density, the permittivity and the bonds.", "properties": {}}, "caveats": ["The potential feels no long-range field, and it sets where the ions near the interface end up, and so the interface's dipole. Melting eight pairs again in r²SCAN moved their mean barriers by up to 0.7 eV, and the standard errors leave that out.", "A stack has a gap if r²SCAN gives it over 0.3 eV at its one k-point. The others are averaged in, and the mean is unsound if they are the majority.", "By our own rule, a cell is partly crystallised if its cations' strongest Bragg peak is over half a perfect crystal's. Glassy ones have 0.15 to 0.4 of it, and some lie between.", "The hybrid's gaps of these glasses can miss those of real films by about 2 eV either way. Silica's is 9.9 eV against a measured 8.9 (Afanas'ev and Stesmans, 2000)."], "this_stack": {"electron_barrier_ev": 3.071, "hole_barrier_ev": 2.514, "r2scan_gap_at_one_k_point_ev": 1.606}, "mean_of_all_stacks": {"electron_barrier_ev": 3.496, "hole_barrier_ev": 2.09, "percent_with_a_gap": 60.0}, "partly_crystallised": false, "strongest_bragg_peak_of_the_cations": 0.186, "mean_atom_of_the_channel_faces": {"bonds_to_insulator_anions": 1.812, "bonds_to_insulator_cations": 0.062, "bonds_along_the_face": 0.0, "share_with_under_four_bonds": 0.188}, "largest_force_left_ev_angstrom": 0.219, "quench_ps": 13.8, "structure_from_learned_potential": {"lattice_angstrom": [[11.115, 0.0, 0.0], [0.0, 11.115, 0.0], [0.0, 0.0, 33.331]], "sites_fractional": [["Ga", 0.0711, 0.0294, 0.427], ["Ga", 0.2533, 0.2691, 0.4189], ["Ga", 0.9408, 0.4508, 0.4105], ["Ga", 0.3061, 0.8052, 0.4134], ["Ga", 0.5042, 0.0221, 0.4169], ["Ga", 0.7412, 0.2451, 0.4165], ["Ga", 0.4645, 0.4668, 0.4069], ["Ga", 0.7144, 0.7713, 0.4286], ["P", 0.118, 0.3793, 0.3769], ["As", 0.3766, 0.1427, 0.3744], ["P", 0.1463, 0.8929, 0.3761], ["As", 0.3853, 0.6365, 0.3719], ["P", 0.6259, 0.3746, 0.3743], ["As", 0.8908, 0.1175, 0.3822], ["P", 0.6191, 0.881, 0.3758], ["As", 0.8659, 0.6419, 0.3843], ["Ga", 0.0026, 0.2448, 0.3351], ["Ga", 0.2547, 0.0111, 0.3324], ["Ga", 0.0092, 0.756, 0.3377], ["Ga", 0.2437, 0.5057, 0.3344], ["Ga", 0.5079, 0.2528, 0.3316], ["Ga", 0.7554, 0.001, 0.3368], ["Ga", 0.5137, 0.755, 0.3312], ["Ga", 0.749, 0.5104, 0.3355], ["P", 0.125, 0.125, 0.2918], ["As", 0.375, 0.375, 0.2918], ["P", 0.125, 0.625, 0.2918], ["As", 0.375, 0.875, 0.2918], ["P", 0.625, 0.125, 0.2918], ["As", 0.875, 0.375, 0.2918], ["P", 0.625, 0.625, 0.2918], ["As", 0.875, 0.875, 0.2918], ["Ga", 0.0044, 0.0, 0.2501], ["Ga", 0.2456, 0.25, 0.2501], ["Ga", 0.0044, 0.5, 0.2501], ["Ga", 0.2456, 0.75, 0.2501], ["Ga", 0.5044, 0.0, 0.2501], ["Ga", 0.7456, 0.25, 0.2501], ["Ga", 0.5044, 0.5, 0.2501], ["Ga", 0.7456, 0.75, 0.2501], ["P", 0.125, 0.375, 0.2084], ["As", 0.375, 0.125, 0.2084], ["P", 0.125, 0.875, 0.2084], ["As", 0.375, 0.625, 0.2084], ["P", 0.625, 0.375, 0.2084], ["As", 0.875, 0.125, 0.2084], ["P", 0.625, 0.875, 0.2084], ["As", 0.875, 0.625, 0.2084], ["Ga", 0.0044, 0.25, 0.1667], ["Ga", 0.2456, 0.0, 0.1667], ["Ga", 0.0044, 0.75, 0.1667], ["Ga", 0.2456, 0.5, 0.1667], ["Ga", 0.5044, 0.25, 0.1667], ["Ga", 0.7456, 0.0, 0.1667], ["Ga", 0.5044, 0.75, 0.1667], ["Ga", 0.7456, 0.5, 0.1667], ["P", 0.125, 0.125, 0.1251], ["As", 0.375, 0.375, 0.1251], ["P", 0.125, 0.625, 0.1251], ["As", 0.375, 0.875, 0.1251], ["P", 0.625, 0.125, 0.1251], ["As", 0.875, 0.375, 0.1251], ["P", 0.625, 0.625, 0.1251], ["As", 0.875, 0.875, 0.1251], ["Ga", 0.0079, 0.0009, 0.0804], ["Ga", 0.2548, 0.2363, 0.0872], ["Ga", 0.0115, 0.4961, 0.0829], ["Ga", 0.2424, 0.7488, 0.0817], ["Ga", 0.5141, 0.9926, 0.0821], ["Ga", 0.7479, 0.2421, 0.0831], ["Ga", 0.5066, 0.5068, 0.0822], ["Ga", 0.7471, 0.7461, 0.0869], ["P", 0.1316, 0.3522, 0.049], ["As", 0.3795, 0.1176, 0.0441], ["P", 0.1351, 0.8812, 0.0364], ["As", 0.3662, 0.6211, 0.0403], ["P", 0.6375, 0.378, 0.0432], ["As", 0.8689, 0.114, 0.0376], ["P", 0.634, 0.854, 0.0428], ["As", 0.8765, 0.6344, 0.0454], ["Ga", 0.0034, 0.248, 0.0007], ["Ga", 0.2973, 0.9729, 0.9947], ["Ga", 0.9968, 0.7601, 0.0005], ["Ga", 0.2813, 0.4382, 0.0073], ["Ga", 0.4584, 0.3002, 0.0133], ["Ga", 0.7671, 0.9535, 0.9975], ["Ga", 0.4946, 0.7463, 0.9986], ["Ga", 0.7994, 0.469, 0.0064], ["N", 0.2072, 0.0212, 0.6633], ["Si", 0.7862, 0.7739, 0.7144], ["O", 0.0847, 0.6915, 0.4967], ["O", 0.2947, 0.0325, 0.5129], ["Si", 0.1112, 0.0836, 0.6959], ["Si", 0.5408, 0.5612, 0.8493], ["Si", 0.8681, 0.8513, 0.9128], ["O", 0.7211, 0.3851, 0.7567], ["Si", 0.265, 0.2907, 0.7822], ["O", 0.7415, 0.912, 0.4596], ["O", 0.7659, 0.5767, 0.5406], ["O", 0.0598, 0.6092, 0.8436], ["O", 0.8312, 0.5794, 0.8755], ["O", 0.4005, 0.565, 0.8372], ["O", 0.2719, 0.3549, 0.7371], ["O", 0.3264, 0.8418, 0.6141], ["N", 0.4433, 0.8969, 0.9784], ["O", 0.8721, 0.2668, 0.6628], ["O", 0.4187, 0.027, 0.8296], ["O", 0.7413, 0.1913, 0.5981], ["O", 0.8837, 0.8562, 0.9638], ["N", 0.7005, 0.0446, 0.5247], ["Si", 0.3553, 0.0737, 0.6686], ["Si", 0.0506, 0.4953, 0.966], ["N", 0.0171, 0.6707, 0.6641], ["O", 0.3671, 0.3264, 0.8174], ["Si", 0.9048, 0.7402, 0.6382], ["O", 0.495, 0.9718, 0.9016], ["O", 0.7174, 0.6078, 0.779], ["Si", 0.53, 0.9906, 0.9493], ["O", 0.1489, 0.9703, 0.5864], ["N", 0.0579, 0.0334, 0.7375], ["Si", 0.6349, 0.4895, 0.7744], ["O", 0.5602, 0.5214, 0.8957], ["O", 0.6805, 0.901, 0.8224], ["O", 0.078, 0.6273, 0.9848], ["N", 0.9315, 0.252, 0.7499], ["O", 0.5969, 0.5397, 0.593], ["N", 0.9286, 0.4904, 0.7891], ["Si", 0.1441, 0.1112, 0.9278], ["N", 0.3995, 0.3785, 0.5923], ["Si", 0.4659, 0.5117, 0.5734], ["O", 0.3393, 0.9174, 0.7629], ["Si", 0.3068, 0.451, 0.8352], ["O", 0.49, 0.9105, 0.5236], ["O", 0.6052, 0.6897, 0.8454], ["O", 0.846, 0.3565, 0.4403], ["N", 0.628, 0.1344, 0.4447], ["O", 0.3815, 0.0583, 0.6204], ["O", 0.9566, 0.4478, 0.7018], ["O", 0.141, 0.2123, 0.7908], ["Si", 0.0272, 0.1362, 0.7731], ["O", 0.9735, 0.757, 0.8994], ["O", 0.5551, 0.7815, 0.7703], ["Si", 0.7448, 0.5471, 0.5881], ["O", 0.542, 0.604, 0.9715], ["O", 0.0477, 0.1364, 0.9636], ["O", 0.1787, 0.2384, 0.907], ["Si", 0.9958, 0.8072, 0.4926], ["N", 0.172, 0.1564, 0.4533], ["O", 0.7426, 0.7987, 0.8943], ["N", 0.1903, 0.443, 0.8035], ["O", 0.1484, 0.405, 0.5802], ["N", 0.1047, 0.2381, 0.6899], ["O", 0.3791, 0.6274, 0.5794], ["Si", 0.6199, 0.9184, 0.5443], ["Si", 0.543, 0.6859, 0.7336], ["O", 0.2693, 0.4439, 0.8825], ["O", 0.3493, 0.1603, 0.768], ["Si", 0.9792, 0.0578, 0.8638], ["O", 0.2675, 0.5402, 0.5045], ["O", 0.2092, 0.2193, 0.6058], ["O", 0.4215, 0.7328, 0.7125], ["Si", 0.2604, 0.9729, 0.6167], ["Si", 0.6534, 0.1201, 0.5681], ["O", 0.2568, 0.0435, 0.9479], ["N", 0.8587, 0.7328, 0.8231], ["N", 0.3663, 0.387, 0.4441], ["Si", 0.2799, 0.7081, 0.603], ["O", 0.1022, 0.0302, 0.8889], ["Si", 0.7206, 0.7779, 0.8456], ["Si", 0.1007, 0.2631, 0.575], ["Si", 0.3582, 0.4326, 0.4916], ["O", 0.5862, 0.3616, 0.9504], ["O", 0.9788, 0.0671, 0.8151], ["N", 0.1869, 0.4294, 0.9604], ["O", 0.6611, 0.7003, 0.7056], ["O", 0.0103, 0.8821, 0.5338], ["O", 0.7522, 0.8835, 0.7453], ["O", 0.8073, 0.3596, 0.8983], ["Si", 0.4823, 0.076, 0.8686], ["O", 0.2483, 0.6779, 0.4419], ["O", 0.2525, 0.4029, 0.6572], ["Si", 0.3693, 0.9115, 0.4959], ["Si", 0.4115, 0.0372, 0.7799], ["O", 0.9298, 0.1814, 0.8821], ["N", 0.5265, 0.2088, 0.8808], ["O", 0.1364, 0.5955, 0.7192], ["Si", 0.0691, 0.8512, 0.5758], ["Si", 0.9917, 0.5889, 0.7076], ["O", 0.8681, 0.7389, 0.4931], ["O", 0.9829, 0.5174, 0.9238], ["Si", 0.2214, 0.1538, 0.501], ["O", 0.5146, 0.1389, 0.96], ["O", 0.8313, 0.8198, 0.6712], ["Si", 0.1656, 0.6867, 0.6814], ["N", 0.4761, 0.442, 0.5256], ["Si", 0.9642, 0.3009, 0.7009], ["O", 0.9654, 0.2481, 0.5903], ["Si", 0.2585, 0.3602, 0.6109], ["Si", 0.8444, 0.2842, 0.6148], ["Si", 0.8595, 0.6301, 0.7829], ["O", 0.5983, 0.4589, 0.8201], ["O", 0.8002, 0.4184, 0.6027], ["O", 0.6859, 0.7908, 0.543], ["O", 0.884, 0.9666, 0.8846], ["O", 0.5271, 0.5444, 0.7469], ["Si", 0.2483, 0.3584, 0.9202], ["O", 0.6603, 0.6753, 0.4711], ["Si", 0.3459, 0.8569, 0.7183], ["Si", 0.226, 0.675, 0.4886], ["O", 0.6729, 0.9691, 0.9541], ["Si", 0.507, 0.2531, 0.9273], ["O", 0.6116, 0.9901, 0.5875], ["O", 0.5386, 0.2037, 0.5553], ["O", 0.8101, 0.6474, 0.6163], ["O", 0.3267, 0.2753, 0.5148], ["Si", 0.8452, 0.4909, 0.9128], ["N", 0.4005, 0.9129, 0.4463], ["O", 0.0079, 0.3843, 0.855], ["O", 0.9602, 0.8364, 0.6072], ["Si", 0.0552, 0.4777, 0.8202], ["O", 0.2545, 0.6432, 0.6456], ["O", 0.7481, 0.5252, 0.9495], ["N", 0.896, 0.6788, 0.7356], ["O", 0.1544, 0.7311, 0.5788], ["Si", 0.8898, 0.304, 0.8623], ["O", 0.2163, 0.8109, 0.7012], ["O", 0.3567, 0.209, 0.6843], ["Si", 0.5976, 0.5078, 0.9414], ["Si", 0.7423, 0.6923, 0.5111], ["O", 0.117, 0.1938, 0.5328], ["N", 0.9449, 0.4034, 0.9899], ["Si", 0.6372, 0.9009, 0.7754], ["O", 0.8195, 0.2897, 0.8204], ["O", 0.3769, 0.3122, 0.9377], ["Si", 0.6971, 0.0386, 0.4745], ["Si", 0.8513, 0.3541, 0.7777], ["O", 0.0171, 0.902, 0.4576], ["O", 0.5552, 0.0196, 0.768], ["Si", 0.4404, 0.3051, 0.5486], ["Si", 0.941, 0.6708, 0.8613], ["O", 0.4172, 0.9668, 0.6942], ["Si", 0.2464, 0.3049, 0.6935], ["O", 0.2964, 0.7894, 0.5096]]}, "structure_after_r2scan": {"lattice_angstrom": [[11.115, 0.0, 0.0], [0.0, 11.115, 0.0], [0.0, 0.0, 33.331]], "sites_fractional": [["Ga", 0.0647, 0.0269, 0.4254], ["Ga", 0.2488, 0.2669, 0.4175], ["Ga", 0.9417, 0.453, 0.4096], ["Ga", 0.3007, 0.803, 0.4115], ["Ga", 0.5001, 0.0193, 0.415], ["Ga", 0.7383, 0.2445, 0.4141], ["Ga", 0.4632, 0.4651, 0.4069], ["Ga", 0.7128, 0.7712, 0.4268], ["P", 0.1161, 0.3798, 0.3758], ["As", 0.3741, 0.1428, 0.3735], ["P", 0.1425, 0.8924, 0.3748], ["As", 0.3862, 0.6359, 0.3718], ["P", 0.6233, 0.3753, 0.3732], ["As", 0.8893, 0.116, 0.381], ["P", 0.6177, 0.881, 0.3744], ["As", 0.8651, 0.642, 0.3834], ["Ga", 0.0022, 0.2444, 0.3347], ["Ga", 0.2531, 0.0103, 0.3319], ["Ga", 0.0091, 0.7562, 0.3376], ["Ga", 0.2435, 0.5056, 0.3345], ["Ga", 0.5069, 0.2521, 0.3311], ["Ga", 0.7538, 0.0013, 0.3361], ["Ga", 0.5132, 0.754, 0.3308], ["Ga", 0.7481, 0.5108, 0.3353], ["P", 0.125, 0.125, 0.2918], ["As", 0.375, 0.375, 0.2918], ["P", 0.125, 0.625, 0.2918], ["As", 0.375, 0.875, 0.2918], ["P", 0.625, 0.125, 0.2918], ["As", 0.875, 0.375, 0.2918], ["P", 0.625, 0.625, 0.2918], ["As", 0.875, 0.875, 0.2918], ["Ga", 0.0044, 0.0, 0.2501], ["Ga", 0.2456, 0.25, 0.2501], ["Ga", 0.0044, 0.5, 0.2501], ["Ga", 0.2456, 0.75, 0.2501], ["Ga", 0.5044, 0.0, 0.2501], ["Ga", 0.7456, 0.25, 0.2501], ["Ga", 0.5044, 0.5, 0.2501], ["Ga", 0.7456, 0.75, 0.2501], ["P", 0.125, 0.375, 0.2084], ["As", 0.375, 0.125, 0.2084], ["P", 0.125, 0.875, 0.2084], ["As", 0.375, 0.625, 0.2084], ["P", 0.625, 0.375, 0.2084], ["As", 0.875, 0.125, 0.2084], ["P", 0.625, 0.875, 0.2084], ["As", 0.875, 0.625, 0.2084], ["Ga", 0.0044, 0.25, 0.1667], ["Ga", 0.2456, 0.0, 0.1667], ["Ga", 0.0044, 0.75, 0.1667], ["Ga", 0.2456, 0.5, 0.1667], ["Ga", 0.5044, 0.25, 0.1667], ["Ga", 0.7456, 0.0, 0.1667], ["Ga", 0.5044, 0.75, 0.1667], ["Ga", 0.7456, 0.5, 0.1667], ["P", 0.125, 0.125, 0.1251], ["As", 0.375, 0.375, 0.1251], ["P", 0.125, 0.625, 0.1251], ["As", 0.375, 0.875, 0.1251], ["P", 0.625, 0.125, 0.1251], ["As", 0.875, 0.375, 0.1251], ["P", 0.625, 0.625, 0.1251], ["As", 0.875, 0.875, 0.1251], ["Ga", 0.0063, 0.0012, 0.0802], ["Ga", 0.2472, 0.2482, 0.086], ["Ga", 0.0054, 0.4992, 0.0836], ["Ga", 0.2404, 0.7505, 0.0823], ["Ga", 0.5101, 0.9952, 0.0825], ["Ga", 0.7505, 0.2401, 0.0832], ["Ga", 0.5018, 0.5032, 0.0821], ["Ga", 0.7435, 0.749, 0.0862], ["P", 0.1214, 0.3606, 0.0461], ["As", 0.3625, 0.113, 0.0431], ["P", 0.1321, 0.8791, 0.0349], ["As", 0.3663, 0.6264, 0.0395], ["P", 0.6335, 0.3722, 0.041], ["As", 0.8673, 0.112, 0.0364], ["P", 0.6297, 0.8592, 0.0419], ["As", 0.8659, 0.6281, 0.0438], ["Ga", 0.9945, 0.2485, 0.998], ["Ga", 0.2873, 0.9699, 0.9901], ["Ga", 0.9917, 0.753, 0.001], ["Ga", 0.223, 0.4998, 0.0044], ["Ga", 0.5086, 0.2304, 0.0112], ["Ga", 0.7661, 0.9506, 0.9956], ["Ga", 0.4919, 0.757, 0.9977], ["Ga", 0.7878, 0.4661, 0.0025], ["N", 0.1791, 0.0223, 0.6608], ["Si", 0.7535, 0.7743, 0.7114], ["O", 0.0732, 0.689, 0.4941], ["O", 0.2841, 0.0298, 0.5106], ["Si", 0.085, 0.0858, 0.6938], ["Si", 0.5187, 0.5684, 0.848], ["Si", 0.8519, 0.8577, 0.9102], ["O", 0.6961, 0.3872, 0.7558], ["Si", 0.2398, 0.2937, 0.78], ["O", 0.736, 0.9126, 0.4576], ["O", 0.7469, 0.5733, 0.537], ["O", 0.0399, 0.6194, 0.8385], ["O", 0.8138, 0.5867, 0.8715], ["O", 0.38, 0.57, 0.8339], ["O", 0.2445, 0.3576, 0.7348], ["O", 0.3043, 0.8404, 0.612], ["N", 0.4388, 0.904, 0.9753], ["O", 0.8514, 0.2668, 0.6591], ["O", 0.3955, 0.0395, 0.8296], ["O", 0.7243, 0.1925, 0.5946], ["O", 0.8735, 0.853, 0.9611], ["N", 0.6869, 0.0453, 0.5224], ["Si", 0.3276, 0.0723, 0.668], ["Si", 0.0304, 0.4904, 0.961], ["N", 0.9918, 0.6728, 0.6619], ["O", 0.3494, 0.3292, 0.8126], ["Si", 0.8803, 0.7421, 0.6361], ["O", 0.4912, 0.9884, 0.8999], ["O", 0.6922, 0.6098, 0.777], ["Si", 0.5281, 0.995, 0.9473], ["O", 0.1303, 0.9687, 0.5833], ["N", 0.0288, 0.0362, 0.7349], ["Si", 0.6099, 0.4912, 0.774], ["O", 0.5355, 0.5323, 0.8948], ["O", 0.6576, 0.9066, 0.8197], ["O", 0.0789, 0.6125, 0.9867], ["N", 0.9045, 0.2549, 0.7469], ["O", 0.5783, 0.5426, 0.5904], ["N", 0.9076, 0.4946, 0.7856], ["Si", 0.1332, 0.1108, 0.9243], ["N", 0.3825, 0.3756, 0.5909], ["Si", 0.4461, 0.5111, 0.5727], ["O", 0.31, 0.9189, 0.7641], ["Si", 0.2912, 0.4512, 0.8329], ["O", 0.4814, 0.906, 0.5202], ["O", 0.584, 0.6962, 0.8434], ["O", 0.8435, 0.3568, 0.4366], ["N", 0.6259, 0.1325, 0.4407], ["O", 0.3594, 0.0553, 0.6202], ["O", 0.9276, 0.4494, 0.6979], ["O", 0.1127, 0.2188, 0.7879], ["Si", 0.0006, 0.1395, 0.7708], ["O", 0.9574, 0.7691, 0.8935], ["O", 0.528, 0.7837, 0.7693], ["Si", 0.7258, 0.5474, 0.5849], ["O", 0.5292, 0.6168, 0.9694], ["O", 0.0389, 0.139, 0.9602], ["O", 0.177, 0.2355, 0.9037], ["Si", 0.9829, 0.803, 0.4902], ["N", 0.1655, 0.1534, 0.4508], ["O", 0.7264, 0.8048, 0.8915], ["N", 0.1708, 0.445, 0.8028], ["O", 0.1344, 0.4033, 0.5764], ["N", 0.0793, 0.2401, 0.6868], ["O", 0.3544, 0.6228, 0.5793], ["Si", 0.6097, 0.9172, 0.5417], ["Si", 0.5131, 0.6866, 0.7332], ["O", 0.2704, 0.4373, 0.8814], ["O", 0.3182, 0.1599, 0.7656], ["Si", 0.9598, 0.0646, 0.8621], ["O", 0.2534, 0.5373, 0.5], ["O", 0.1916, 0.2171, 0.6026], ["O", 0.3891, 0.7325, 0.7133], ["Si", 0.2379, 0.9711, 0.6155], ["Si", 0.6367, 0.1187, 0.5657], ["O", 0.246, 0.0395, 0.9434], ["N", 0.8352, 0.7394, 0.8189], ["N", 0.3615, 0.3843, 0.4422], ["Si", 0.2561, 0.7063, 0.6028], ["O", 0.0846, 0.0334, 0.8856], ["Si", 0.6997, 0.7842, 0.843], ["Si", 0.0843, 0.2623, 0.5718], ["Si", 0.3471, 0.4306, 0.4896], ["O", 0.5746, 0.3743, 0.9484], ["O", 0.9543, 0.0711, 0.8133], ["N", 0.1672, 0.4298, 0.9557], ["O", 0.6272, 0.7019, 0.7032], ["O", 0.9894, 0.8759, 0.5318], ["O", 0.7199, 0.8863, 0.7414], ["O", 0.7914, 0.3697, 0.8966], ["Si", 0.4614, 0.0917, 0.8676], ["O", 0.2318, 0.677, 0.4381], ["O", 0.2296, 0.4032, 0.6545], ["Si", 0.3596, 0.9099, 0.4934], ["Si", 0.3832, 0.0403, 0.7796], ["O", 0.9191, 0.1918, 0.8801], ["N", 0.4982, 0.2263, 0.8801], ["O", 0.1059, 0.596, 0.718], ["Si", 0.048, 0.8498, 0.5745], ["Si", 0.9622, 0.59, 0.7053], ["O", 0.8566, 0.7306, 0.488], ["O", 0.9611, 0.5425, 0.9227], ["Si", 0.2108, 0.1517, 0.4991], ["O", 0.5199, 0.1507, 0.9597], ["O", 0.7984, 0.8178, 0.6676], ["Si", 0.1378, 0.6888, 0.6812], ["N", 0.4598, 0.4416, 0.5246], ["Si", 0.9389, 0.3027, 0.6983], ["O", 0.9477, 0.2504, 0.5862], ["Si", 0.2406, 0.3577, 0.6088], ["Si", 0.827, 0.2853, 0.6113], ["Si", 0.8342, 0.6333, 0.7799], ["O", 0.578, 0.4633, 0.8203], ["O", 0.7819, 0.4186, 0.5986], ["O", 0.6793, 0.7919, 0.5389], ["O", 0.8621, 0.9794, 0.8847], ["O", 0.5007, 0.5449, 0.7467], ["Si", 0.2415, 0.3556, 0.9194], ["O", 0.6481, 0.6743, 0.4672], ["Si", 0.315, 0.8574, 0.7196], ["Si", 0.2137, 0.6731, 0.4851], ["O", 0.6702, 0.9765, 0.9525], ["Si", 0.4917, 0.2689, 0.9269], ["O", 0.597, 0.9876, 0.5848], ["O", 0.5208, 0.2, 0.5523], ["O", 0.7908, 0.6494, 0.6119], ["O", 0.3133, 0.2733, 0.5124], ["Si", 0.8274, 0.503, 0.9097], ["N", 0.392, 0.9134, 0.4437], ["O", 0.9879, 0.3972, 0.8537], ["O", 0.9385, 0.8397, 0.6058], ["Si", 0.035, 0.4856, 0.8173], ["O", 0.229, 0.6459, 0.6458], ["O", 0.7323, 0.5379, 0.9466], ["N", 0.864, 0.6801, 0.7318], ["O", 0.1322, 0.7289, 0.5773], ["Si", 0.8732, 0.3124, 0.8606], ["O", 0.1859, 0.8138, 0.7011], ["O", 0.3292, 0.2089, 0.6822], ["Si", 0.5828, 0.5205, 0.9395], ["Si", 0.7296, 0.6892, 0.5076], ["O", 0.103, 0.1916, 0.5296], ["N", 0.926, 0.3967, 0.9822], ["Si", 0.6094, 0.9039, 0.7734], ["O", 0.8022, 0.295, 0.819], ["O", 0.3626, 0.314, 0.944], ["Si", 0.6907, 0.0387, 0.4724], ["Si", 0.8285, 0.3582, 0.7756], ["O", 0.0079, 0.8984, 0.4554], ["O", 0.5252, 0.0214, 0.7663], ["Si", 0.4245, 0.3043, 0.5473], ["Si", 0.9217, 0.6808, 0.8566], ["O", 0.3857, 0.9659, 0.6946], ["Si", 0.2206, 0.3067, 0.6913], ["O", 0.2859, 0.7869, 0.5055]]}, "definitions": "The barrier for holes is the channel's valence edge less the insulator's, and that for electrons is the insulator's conduction edge less the channel's. By our own rule, the glass's valence edge passes over one filled level for every 20 anions, which in oxides usually puts it 0.2 to 0.7 eV under the highest, and with nitrogen can put it further. Its conduction edge passes over up to as many empty levels that are spread over fewer than ten atoms.", "run_times": ["r²SCAN and HSE06 on the channel's crystal in our DFT code (8 atoms): 49 s on 16 vCPUs (AMD EPYC).", "melt, quench and vibrations of the glass with PET-MAD, 6 runs (121 atoms): 1,526 to 1,768 s each on 4 vCPUs (Intel Xeon).", "r²SCAN relaxation of the glass in our DFT code, 6 runs (121 atoms): 119 to 493 s each on 16 vCPUs (AMD EPYC, Intel Xeon).", "levels of the glass in our DFT code, once with HSE06 and twice with dielectric-dependent PBE0, 6 runs (121 atoms): 172 to 542 s each on 16 vCPUs (AMD EPYC, Intel Xeon).", "melt and quench of the insulator on the channel with PET-MAD, 10 runs (243 atoms): 580 to 2,137 s each on 16 vCPUs (AMD EPYC, Intel Xeon).", "r²SCAN relaxation of the stack in our DFT code, 10 runs (243 atoms): 220 to 588 s each on 16 vCPUs (AMD EPYC, Intel Xeon)."]}